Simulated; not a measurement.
{"formula": "Rb2NiCl5", "space_group": "I4mm", "property": "band gap", "method": {"name": "HSE06, without phonons or spin–orbit coupling", "program": "dft", "known_error": "In our tests on 44 magnetic insulators of 3d metals, HSE06 missed the measured gap, mostly an edge of absorption, by 0.7 eV on average, and was usually too wide."}, "notes": ["The least direct gap is taken within one spin.", "HSE06 can hold up moments and open a false gap in a compound that is really a metal, as many with one d electron or a mixed valence are.", "Coordinates of k are in the reciprocal axes of the conventional cell.", "The remaining notes are on the crystal's structure and ground state.", "r²SCAN+U+rVV10 can choose the wrong magnetic order, or give one to a crystal that really has none."], "structure": {"cell": {"a": 7.018, "c": 9.211}, "sites": [["Rb", "4b", 0, 0.5, 0], ["Ni", "2a", 0, 0, 0.2197], ["Cl", "2a", 0, 0, 0.9706], ["Cl", "8c", 0.2231, 0.2231, 0.2528]], "relaxed_in": "r²SCAN+U+rVV10 (U = 2.4 eV on Ni)", "starting_structure": "a calculated one from the Alexandria database"}, "values": {"band_gap_eV": 1.46, "gap_type": "indirect", "valence_top_at": "Γ", "conduction_bottom_at": "zone-boundary point k = (0.5, 0.5, 0.5)", "least_direct_gap_eV": 1.64, "least_direct_gap_at": "zone-boundary point k = (0.5, 0.5, 0)", "sizes_of_the_largest_moments_within_atomic_spheres_μB": {"Ni": 1.02, "Cl": 0.1}}, "ground_state": {"method": "r²SCAN+U+rVV10", "program": "dft", "energy_above_hull_meV_per_atom": 85, "band_gap_eV": 0.53, "magnetic_order": "ferromagnetic"}, "notes_on_the_results": {"notes": ["Both edges belong to the majority spin.", "The remaining notes are on the crystal's structure and ground state.", "Another structure of this formula, one from OQMD in space group P4/mmm, lies 14 meV per atom below the crystal."]}, "run_times": {"this_property": ["HSE06 single point with band energies (8 atoms, 3×3×3 k-mesh, bands at 5 k-points, spin-polarised): 15 s on 16 vCPUs (AMD EPYC)."]}}